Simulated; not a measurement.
{"formula": "YMnGe", "space_group": "P4/nmm", "property": "electric field gradients and quadrupole couplings", "method": {"name": "r²SCAN", "program": "dft", "known_error": "In our tests on 74 crystals, none a known magnet or with a U, 83 quadrupole couplings lay typically 10% from the measured ones, but small ones can be far off, and in four salts with nearly degenerate d orbitals Fe's Mössbauer splittings were mostly 1.6 to 3 times too large."}, "notes": ["The gradients are for atoms at rest. Vzz is the tensor's principal value of largest size. A coupling is the size of eQVzz/h, for the isotope's tabulated quadrupole moment Q (Stone, IAEA, INDC(NDS)-0833, 2021).", "The gradients are those of the magnetic state, whose order, uneven filling of the orbitals or slight distortion can give a site a gradient or an asymmetry that the structure's symmetry forbids. Where it makes a site's atoms differ, the largest is given. An NQR line leaves out the hyperfine field of that order, which would split it.", "The remaining notes are on the crystal's structure and ground state.", "r²SCAN can give a metal moments that are too large, or that the real one lacks, and can choose the wrong order.", "r²SCAN's large moments on Mn made several metals' volumes over 5% too large in our tests."], "caution": "Some of these results are doubtful; see the notes after them.", "values": {"sites": {"Y": {"Vzz_1e21_V_per_m2": 0.82, "asymmetry": 0.0}, "Mn": {"Vzz_1e21_V_per_m2": 0.4, "asymmetry": 0.0, "Vzz_axis": "along c", "isotope": "55Mn", "quadrupole_coupling_size_MHz": 3.18, "highest_NQR_line_MHz": 0.953}, "Ge": {"Vzz_1e21_V_per_m2": 1.96, "asymmetry": 0.0, "isotope": "73Ge", "quadrupole_coupling_size_MHz": 9.28, "highest_NQR_line_MHz": 1.55}}}, "structure": {"origin_choice": 2, "cell": {"a": 4.075, "c": 7.236}, "sites": [["Y", "2c", 0.25, 0.25, 0.3481], ["Mn", "2a", 0.75, 0.25, 0], ["Ge", "2c", 0.25, 0.25, 0.7725]], "relaxed_in": "r²SCAN", "starting_structure": "a calculated one from the Alexandria database"}, "ground_state": {"method": "r²SCAN", "program": "dft", "energy_above_hull_meV_per_atom": 0, "magnetic_order": "antiferromagnetic"}, "notes_on_the_results": {"notes": ["By Löwdin's projections, Mn's d orbitals hold 5.54 electrons, and dxy + dx²−y² − (dxz + dyz)/2 − dz² is 0.00, with z along the axis of Vzz. These counts move charge from anions to cations, so they compare only between sites with like neighbours, and to about 0.03 electron. A positive imbalance makes Vzz more positive, but uneven p orbitals, which aren't counted, often outweigh it.", "At Y and Ge, a coarser mesh of k-points may change the gradient by up to a quarter, or by 0.04 × 10²¹ V/m² where it is small."]}, "run_times": {"this_property": ["r²SCAN single point with electric field gradients, 2 runs (6 atoms, spin-polarised): 44 s (1,452 k-points) and 82 s (3,136 k-points) on 16 vCPUs (Intel Xeon).", "r²SCAN single point (6 atoms, 720 k-points, spin-polarised): 40 s on 4 vCPUs (AMD EPYC).", "Together these used 36 vCPU-minutes."]}}